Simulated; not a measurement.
{"material": "amorphous Sb₂₂Si₁₁Te₅₈.₃S₈.₇", "family": "chalcogenide glasses", "design": {"Ge": 0, "As": 0, "Sb": 22, "Si": 11, "Ga": 0, "chalcogens": {"Te": 87, "S": 13}}, "nominal_atomic_percent": {"Sb": 22, "Si": 11, "Te": 58.29, "S": 8.71}, "method": "One small cell of this glass, which a learned potential quenched from the melt. r²SCAN-D3 in the DFT code relaxed the atoms without spin, in a cell whose volume the potential had set, and HSE06 was run on the result. A gap lies between a cell's highest filled and lowest empty levels at Γ. The gap without tail states leaves about four orbitals per hundred atoms out of each band. The formation energy is from the elements' crystals, with no correction. The quench is many orders of magnitude faster than any real melt's, and the glass has no hydrogen or pores, so a deposited film may be denser or lighter. This composition may crystallise or unmix when it is really melted. In tests r²SCAN-D3 lowered the potential's resting cells by 20 to 75 meV/atom, so the potential's structures are approximate. No glass with Sb and without Ge was compared with measurements. In such selenides this potential has given Sb four Se at 2.72 Å, where measured Ge–Ga–Sb–Se glasses have three at 2.58 Å, so this network may be its artefact.", "check_against_measurements": "None of these values has been checked against measurements.", "atoms_in_the_cell": {"S": 7, "Sb": 18, "Si": 9, "Te": 48}, "shows_crystalline_order": false, "formation_energy_ev_per_atom": -0.056, "r2scan_gap_ev": 0.718, "r2scan_gap_without_tail_states_ev": 1.149, "hse06_gap_ev": 0.993, "hse06_gap_without_tail_states_ev": 1.479, "relaxation": {"converged": true, "steps": 32, "energy_change_ev": -3.223, "largest_force_left_ev_per_angstrom": 0.066}, "structure_from_the_learned_potential": {"cubic_cell_side_angstrom": 14.172, "positions_angstrom": {"S": [[13.189, 4.374, 10.216], [3.472, 12.489, 11.655], [13.792, 5.797, 7.05], [10.26, 4.168, 11.569], [5.031, 0.699, 9.646], [4.076, 1.159, 13.076], [10.435, 5.643, 8.358]], "Sb": [[2.366, 0.024, 4.837], [8.814, 12.929, 5.05], [8.577, 2.294, 3.702], [0.311, 13.653, 8.587], [5.21, 4.032, 11.888], [0.429, 5.329, 13.191], [6.427, 4.927, 7.65], [12.483, 8.996, 8.476], [0.723, 6.527, 2.802], [6.138, 9.954, 7.101], [12.294, 0.939, 4.692], [13.123, 11.313, 14.137], [4.53, 3.362, 3.667], [8.088, 10.717, 1.746], [8.637, 9.232, 10.331], [4.518, 7.504, 10.064], [0.593, 7.2, 8.916], [3.95, 3.317, 7.596]], "Si": [[6.43, 2.142, 10.456], [1.79, 10.453, 6.48], [11.365, 5.532, 10.309], [3.494, 0.409, 11.132], [4.69, 13.257, 13.269], [11.634, 12.75, 11.0], [11.893, 6.753, 7.187], [11.43, 4.643, 4.024], [12.067, 2.97, 11.451]], "Te": [[0.139, 13.633, 1.056], [0.982, 8.262, 12.126], [6.727, 6.999, 0.094], [13.665, 3.755, 3.374], [1.491, 9.423, 2.334], [12.922, 6.711, 0.792], [11.111, 7.054, 4.785], [2.891, 4.842, 5.492], [1.364, 1.446, 10.367], [7.015, 4.873, 4.859], [11.021, 13.557, 6.727], [2.784, 12.349, 7.834], [2.342, 1.704, 2.56], [0.711, 1.649, 6.47], [13.49, 10.457, 6.12], [7.166, 12.904, 12.85], [2.641, 8.197, 7.219], [5.18, 7.45, 2.338], [9.893, 10.31, 5.031], [3.65, 8.247, 12.656], [5.08, 1.354, 5.629], [10.118, 8.844, 1.032], [6.499, 1.388, 1.72], [2.864, 4.919, 10.047], [7.869, 2.685, 8.452], [3.181, 10.38, 4.302], [6.856, 4.065, 0.201], [14.089, 12.671, 3.679], [8.573, 8.554, 7.554], [6.895, 6.091, 10.809], [13.252, 2.646, 13.614], [10.678, 3.132, 5.927], [5.882, 10.268, 9.93], [5.901, 13.02, 2.974], [9.878, 11.716, 9.48], [11.638, 0.932, 9.918], [11.841, 10.488, 2.456], [6.679, 9.967, 13.588], [10.807, 12.728, 13.364], [3.927, 12.103, 1.203], [7.117, 8.923, 3.723], [6.958, 12.612, 7.198], [2.503, 5.303, 0.98], [9.784, 4.311, 2.131], [13.872, 11.627, 10.81], [11.509, 7.843, 11.284], [10.386, 0.261, 2.571], [8.171, 1.286, 12.105]]}}, "structure_relaxed_by_dft": {"cubic_cell_side_angstrom": 14.172, "positions_angstrom": {"S": [[13.316, 4.341, 10.27], [3.427, 12.662, 11.916], [14.088, 5.82, 7.225], [10.343, 4.226, 11.588], [5.24, 0.685, 9.817], [4.117, 1.428, 13.08], [10.655, 5.208, 8.149]], "Sb": [[2.626, 0.138, 4.882], [9.191, 12.729, 4.849], [8.56, 1.971, 3.626], [0.603, 13.715, 8.431], [5.25, 4.103, 11.828], [0.446, 5.112, 13.379], [6.26, 4.9, 7.667], [11.943, 8.861, 8.391], [0.412, 6.23, 3.041], [6.101, 9.238, 7.622], [12.559, 0.634, 4.598], [12.848, 11.084, 13.341], [4.798, 3.838, 3.747], [7.589, 10.507, 1.923], [8.786, 9.992, 10.505], [4.284, 7.767, 10.548], [0.826, 7.672, 8.991], [3.642, 3.546, 7.557]], "Si": [[6.587, 2.166, 10.628], [2.375, 10.871, 6.505], [11.422, 5.344, 10.136], [3.586, 0.517, 11.194], [4.624, 13.528, 13.466], [11.302, 13.165, 10.722], [12.132, 6.489, 7.193], [11.455, 4.243, 4.056], [12.156, 3.02, 11.52]], "Te": [[0.402, 12.89, 0.442], [1.45, 9.233, 11.486], [6.089, 6.767, 0.062], [13.723, 3.54, 3.262], [1.682, 9.557, 2.896], [13.049, 6.899, 0.729], [11.326, 6.66, 4.771], [3.094, 5.348, 5.471], [1.483, 1.497, 10.391], [7.261, 4.622, 5.02], [11.303, 13.246, 6.675], [3.234, 12.737, 7.986], [2.353, 1.307, 2.314], [0.672, 1.611, 6.373], [14.108, 11.197, 6.302], [7.042, 12.897, 13.25], [2.887, 8.539, 7.256], [4.951, 7.094, 2.586], [10.074, 10.055, 4.497], [3.229, 7.699, 13.114], [4.917, 1.654, 5.682], [9.372, 8.934, 0.351], [6.372, 1.653, 1.771], [2.504, 5.521, 9.836], [7.925, 2.83, 8.627], [3.937, 10.523, 4.489], [7.085, 4.048, 13.985], [0.11, 11.809, 3.103], [8.974, 8.55, 8.057], [6.736, 6.295, 10.891], [13.184, 2.642, 13.757], [10.929, 2.569, 5.862], [6.014, 10.45, 10.225], [5.881, 13.362, 3.161], [9.29, 12.521, 9.33], [11.757, 1.266, 9.71], [11.351, 10.016, 1.985], [5.403, 10.403, 0.204], [10.773, 13.036, 13.162], [3.596, 12.878, 1.582], [7.219, 8.293, 3.712], [6.131, 11.636, 6.367], [2.347, 4.986, 1.336], [9.786, 3.997, 2.133], [13.385, 11.67, 10.593], [11.604, 7.708, 10.958], [10.338, 13.935, 2.579], [8.199, 1.271, 12.351]]}}, "run_times": ["a learned potential's quench at 0.5 K/ps in LAMMPS, 4 melts to a run, 4 runs (400 to 401 atoms): 6,726 to 6,782 s each on 4 vCPUs (AMD EPYC).", "a learned potential's quench of 6 small cells in LAMMPS (81 atoms): 266 s on 4 vCPUs (AMD EPYC).", "r²SCAN-D3 relaxation, 6 runs (81 to 82 atoms): 93 to 525 s each on 16 vCPUs (AMD EPYC, Intel Xeon).", "r²SCAN-D3 single point, 6 runs (81 to 82 atoms): 10 to 23 s each on 16 vCPUs (AMD EPYC, Intel Xeon).", "HSE06 single point, 6 runs (81 to 82 atoms): 46 to 59 s each on 16 vCPUs (AMD EPYC, Intel Xeon)."]}